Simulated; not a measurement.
{"formula": "Ag2HfF8", "space_group": "P-3m1", "property": "relaxed structure and formation energy", "method": {"name": "r²SCAN", "program": "dft", "known_error": "On oxides and halides in our tests, it missed measured formation enthalpies by 0.07 eV per atom and volumes by 1% on average. Its competing phases and elements may have used any of our builds. Put on one zero, their energies agreed within 0.13 meV per atom in nine of ten, but about one magnetic run in fifty ended in another state."}, "notes": ["A learned potential took the relaxation's first steps, and DFT finished it. No distortion of lower symmetry was looked for, except any that an order of spins or orbitals brings, so the crystal may be unstable against one.", "The hull is built from a list of measured and predicted phases of these elements, in the same method. Most of those were relaxed by a learned potential and then loosely by DFT, which in a few left the potential's cell as it was.", "In our tests the cohesive energies of 22 transition metals missed by 0.4 eV per atom on average, and a compound carries its elements' errors in proportion.", "A label such as F1 counts that element's sites, in the structure's order.", "The formation energy is relative to fcc Ag, hcp Hf and F₂ molecules.", "Our list of phases has no other structure of this formula, so none was compared.", "Its gap is called direct or indirect in the zone of the magnetic cell, which is twice as large as the crystal's primitive cell and folds its bands.", "r²SCAN can choose the wrong magnetic order, or give one to a crystal that really has none."], "caution": "Some of these results are doubtful; see the notes after them.", "structure": {"cell": {"a": 6.761, "c": 4.156}, "sites": [["Ag", "2d", "1/3", "2/3", 0.262], ["Hf", "1a", 0, 0, 0], ["F", "2d", "1/3", "2/3", 0.7621], ["F", "6i", 0.1449, 0.8551, 0.2547]], "relaxed_in": "r²SCAN", "before_relaxation": {"source": "a calculated one from the Alexandria database", "space_group": "P-3m1", "cell": {"a": 6.845, "c": 4.221}, "sites": [["Ag", "2d", "1/3", "2/3", 0.2551], ["Hf", "1a", 0, 0, 0], ["F", "2d", "1/3", "2/3", 0.7553], ["F", "6i", 0.1438, 0.8562, 0.2512]]}}, "values": {"formation_energy_eV_per_atom": -2.456, "energy_above_hull_meV_per_atom": 121, "cohesive_energy_eV_per_atom": 4.2, "band_gap_eV": 0.85, "gap_is_direct": false, "least_direct_gap_eV": 0.89, "density_g_per_cm3": 5.51, "volume_Å3_per_atom": 14.96, "magnetic_order": "antiferromagnetic", "kind_of_order_is_decided_in_this_method": true, "net_moment_μB_per_formula_unit": 0.0, "dimensions_of_bonding": 3, "is_polar": false, "nearest_neighbours_Å": {"Hf–F": 2.0, "Ag–F": 2.08}, "neighbours": {"Ag": "5 F (2 at 2.08 and 3 at 2.21 Å) [AgF₅ trigonal bipyramid]", "Hf": "6 F at 2.00 Å [HfF₆ octahedron, angles 85 to 95°]", "F1": "2 Ag at 2.08 Å (180° apart)", "F2": "1 Hf at 2.00 Å and 1 Ag at 2.21 Å (Hf–F–Ag 149°)"}, "lowest_mixture_of_other_formulas": [{"formula": "AgF2", "space_group": "Pbca", "share_of_atoms": 0.545, "formation_energy_eV_per_atom": -1.328, "structure_is_from": "the Materials Project"}, {"formula": "HfF4", "space_group": "P4_2/m", "share_of_atoms": 0.455, "formation_energy_eV_per_atom": -4.076, "structure_is_by_analogy": true}], "energy_above_that_mixture_meV_per_atom": 121}, "notes_on_the_results": {"notes": ["In a separate calculation of its elastic constants at 0 K, a strain lowered the structure's energy, so it came out mechanically unstable. These values are for it undistorted.", "Through its 5 F, Ag shares corners with 2 Ag (Ag–F–Ag 180°) and 3 Hf. Through its 6 F, Hf shares corners with 6 Ag.", "The HfF₄ in the mixture lies 6 meV per atom below a measured form, which is in space group C2/c (COD 1539700).", "Its bands and formation energy have no values with spin–orbit coupling, since the further runs for that didn't find the crystal's gap again, even without the coupling. In r²SCAN their gaps are 0.74 eV with it and 0.79 eV without it, on their own k-mesh.", "Without a U, the gap in r²SCAN of a compound with moments on an open d shell can be several times too narrow."]}, "run_times": {"relaxation_and_ground_state": ["The learned potential PET-MAD, first guess at the structure, which DFT may not use (11 atoms): 10 s on 4 vCPUs (AMD EPYC).", "r²SCAN single point, 8 runs (11 atoms): from 8 s (200 k-points, light settings) to 19 s (200 k-points, spin-polarised, light settings) on 4 vCPUs (AMD EPYC), summing to 97 s.", "r²SCAN single point, 6 runs (spin-polarised): from 7 s (22 atoms, 100 k-points, light settings) to 16 s (22 atoms, 126 k-points, light settings) on 16 vCPUs (AMD EPYC), summing to 67 s.", "r²SCAN relaxation, 3 runs: from 9 s (11 atoms, 243 k-points, 5 steps) to 21 s (22 atoms, 144 k-points, spin-polarised, 4 steps) on 16 vCPUs (AMD EPYC), summing to 42 s.", "r²SCAN single point (22 atoms, 144 k-points, spin-polarised): 63 s on 16 vCPUs (AMD EPYC).", "r²SCAN relaxation (22 atoms, 144 k-points, spin-polarised, 4 steps): 2.4 min on 16 vCPUs (AMD EPYC).", "r²SCAN single point with band energies, 4 runs (22 atoms, spin-polarised): from 11 s (36 k-points, bands at 12 k-points) to 39 s (144 k-points, bands at 79 k-points) on 16 vCPUs (AMD EPYC), summing to 98 s.", "r²SCAN+SOC single point with band energies, 2 runs (22 atoms, 36 k-points): 24 s (bands at 12 k-points) and 25 s (with a search for the band edges over many further k-points) on 16 vCPUs (AMD EPYC).", "Together these used 2.2 vCPU-hours."]}}